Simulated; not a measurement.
{"material": "amorphous Ge₃₁Se₆₉", "family": "infrared chalcogenide glasses", "design": {"base": "Se", "second": "Ge", "second_percent": 31, "third": null, "third_percent": 0, "fourth": null, "fourth_percent": 0}, "nominal_atomic_percent": {"Ge": 31.0, "Se": 69.0}, "method": "One cell of this glass, which learned potentials quenched from the melt and DFT then relaxed. One cell's values scatter about the glass's. The melts were cooled under a load, which was chosen to bring six trial glasses near their measured densities. So fast a quench leaves more disorder than a real glass has, and the composition may really crystallise or unmix. VASP then calculated the cells in r²SCAN+rVV10 at one k-point, without spin. A cell counts as relaxed if no force is over 0.15 eV/Å. A learned potential proposes how the ions follow a strain or a field, and directions in which it slides are pinned. That can leave one cell's modulus a fifth too high. The moduli are Voigt's averages, an upper bound. Neighbours are counted within 0.4 Å of the sum of their covalent radii but not across four-membered rings, and their means are over the atoms. The mean bond length averages each kind of bond's median. The formation energy is from the elements' crystals and molecules, whose runs had their own cutoff and k-meshes, with no correction. The electrons' responses are plain r²SCAN's. The spectrum is of independent electrons on a finer mesh, with the empty bands raised by HSE06's shift. Tauc's line is fitted where α is 100,000 to 400,000 per cm. The index is at 1550 nm, from that spectrum alone. The index leaves out the defects' absorption, below the Tauc gap or under 0.25 eV in r²SCAN. A nearly gapless cell's index can be a fifth from the others'.", "check_against_measurements": {"summary": "Against measurements on chalcogenide films and glasses, this method's mean error, and its root-mean-square error in a change, were: density 3% low and 4% (32 cases, and 1 with no value); Young's modulus 14% low and 20% (32 cases); index 7% high and 11% (18 cases); dielectric constant κ 4% high and 24% (8 cases, and 2 with no value); Tauc gap 22% low and 29% (27 cases). Over amorphous materials of all sorts, they were 1% high and 2% for 50 bond lengths, and 1% high and 13% for 53 coordination numbers. Between like materials the Tauc gap did no better than predicting no change. There were too few cases to judge dielectric constant κ. No formation energy or thermal conductivity was compared.", "properties": {"density": {"bar": "met", "least_change_taken_as_resolved": "10%"}, "Young's modulus": {"bar": "missed, with an error in a change of 20%, against a bar of 13% and 44% for predicting no change", "least_change_taken_as_resolved": "22%"}, "refractive index": {"bar": "missed, with an error in a change of 11%, against a bar of 3.5% and 22% for predicting no change", "least_change_taken_as_resolved": "13%"}, "mean bond length": {"bar": "missed, with an error in a change of 2.7% among films, against a bar of 2% and 22% for predicting no change", "least_change_taken_as_resolved": "4%"}, "mean coordination number": {"bar": "missed, with an error in a change of 13% (15% among films), against a bar of 10% and 69% for predicting no change", "least_change_taken_as_resolved": "17%"}}, "failed": {"Tauc gap, between like materials": "an error in a change of 29%, against a bar of 9% and 24% for predicting no change"}}, "atoms_in_the_cell": {"Ge": 31, "Se": 69}, "density_g_per_cm3": 4.02, "youngs_modulus_gpa": 14.968, "mean_coordination": 2.62, "mean_bond_length_angstrom": 2.374, "formation_energy_ev_per_atom": -0.181, "static_dielectric_constant": 8.246, "refractive_index": 2.433, "tauc_gap_ev": 1.22, "bulk_modulus_gpa": 11.67, "shear_modulus_gpa": 5.819, "electronic_dielectric_constant": 5.705, "hse06_gap_between_levels_at_gamma_ev": 1.328, "failures": [], "structure_from_the_learned_potential": {"cubic_cell_side_angstrom": 14.635, "positions_angstrom": {"Ge": [[11.76, 2.316, 0.188], [11.018, 3.51, 9.224], [8.49, 5.596, 0.597], [5.956, 5.716, 6.747], [10.566, 14.404, 9.111], [1.406, 8.659, 0.658], [0.379, 11.936, 14.01], [6.691, 10.697, 14.291], [11.076, 10.302, 3.949], [5.587, 10.364, 11.331], [12.021, 12.374, 11.795], [8.699, 12.778, 11.592], [1.087, 2.208, 8.648], [5.561, 13.634, 3.462], [8.266, 6.002, 9.259], [2.949, 2.628, 11.125], [11.708, 7.079, 9.575], [0.427, 3.239, 1.637], [4.914, 2.359, 5.004], [2.794, 10.045, 9.026], [8.572, 12.418, 2.322], [13.498, 0.05, 1.009], [6.371, 5.231, 3.38], [13.027, 8.499, 6.454], [14.528, 9.024, 8.338], [12.658, 1.409, 6.789], [3.201, 11.64, 1.65], [10.968, 7.569, 2.627], [0.979, 2.761, 5.218], [1.369, 5.912, 14.164], [1.152, 5.348, 10.392]], "Se": [[0.019, 6.868, 1.28], [6.3, 0.418, 5.174], [4.711, 6.639, 8.528], [6.103, 2.054, 12.564], [1.957, 3.668, 14.51], [0.066, 6.438, 12.294], [12.356, 4.985, 10.535], [8.994, 3.584, 1.694], [11.14, 10.27, 12.545], [13.239, 1.002, 13.498], [3.237, 10.337, 11.367], [0.265, 9.674, 13.456], [14.336, 12.88, 11.942], [2.563, 12.829, 14.327], [12.229, 10.677, 5.985], [4.978, 3.355, 2.873], [6.492, 6.586, 1.442], [11.488, 1.527, 10.416], [6.924, 11.745, 3.873], [5.098, 6.664, 4.802], [1.693, 10.051, 2.535], [0.532, 2.752, 10.944], [0.869, 4.077, 7.213], [8.239, 14.621, 1.482], [12.386, 9.41, 2.19], [7.684, 5.198, 12.995], [13.124, 8.865, 10.239], [8.842, 10.819, 0.566], [10.362, 7.021, 0.394], [5.98, 3.351, 6.888], [14.351, 0.374, 8.137], [10.415, 13.85, 12.843], [11.346, 7.016, 7.244], [2.824, 1.258, 5.449], [13.657, 1.489, 4.653], [12.156, 5.972, 4.027], [3.339, 1.594, 9.016], [8.136, 6.635, 6.994], [12.931, 4.149, 1.111], [3.949, 1.229, 12.808], [4.951, 10.125, 1.158], [1.253, 4.406, 3.554], [6.437, 10.069, 9.148], [4.675, 11.005, 7.905], [9.344, 10.56, 11.053], [6.574, 8.826, 12.821], [9.335, 8.693, 3.976], [9.59, 7.42, 10.614], [11.796, 3.593, 7.004], [0.853, 0.923, 1.964], [3.273, 13.063, 3.554], [6.351, 12.496, 12.547], [3.346, 4.896, 11.523], [6.151, 6.134, 10.33], [0.837, 11.22, 8.381], [8.688, 3.69, 9.533], [9.806, 2.872, 13.805], [3.215, 7.412, 14.418], [10.613, 12.572, 3.482], [8.535, 4.648, 4.004], [13.997, 7.24, 4.683], [5.861, 4.048, 13.895], [10.764, 14.582, 6.762], [11.482, 0.772, 2.012], [5.902, 14.358, 1.227], [8.236, 14.014, 9.62], [13.515, 12.351, 1.146], [1.944, 7.838, 8.546], [11.918, 12.495, 9.43]]}}, "structure_relaxed_by_dft": {"cubic_cell_side_angstrom": 14.707, "positions_angstrom": {"Ge": [[11.767, 2.384, 0.149], [11.022, 3.422, 9.286], [8.577, 5.604, 0.591], [5.849, 5.794, 6.671], [10.71, 14.33, 9.247], [1.496, 8.714, 0.621], [0.576, 12.075, 14.076], [6.787, 10.781, 14.31], [11.225, 10.321, 3.933], [5.58, 10.65, 11.325], [12.372, 12.521, 11.966], [8.995, 12.664, 11.89], [1.015, 2.185, 8.686], [5.708, 13.808, 3.41], [8.199, 5.819, 9.165], [2.818, 2.693, 11.198], [11.543, 7.04, 9.611], [0.397, 3.265, 1.649], [4.798, 2.456, 4.92], [2.678, 10.074, 9.161], [8.746, 12.478, 2.256], [13.562, 0.09, 0.982], [6.354, 5.309, 3.352], [13.042, 8.433, 6.563], [14.481, 8.936, 8.523], [12.699, 1.317, 6.855], [3.39, 11.684, 1.626], [11.08, 7.581, 2.596], [0.906, 2.728, 5.225], [1.365, 5.939, 14.229], [0.907, 5.417, 10.452]], "Se": [[0.1, 6.944, 1.318], [6.334, 0.619, 5.087], [4.823, 6.885, 8.504], [5.991, 2.445, 12.589], [1.964, 3.702, 14.624], [14.631, 6.434, 12.455], [12.244, 4.982, 10.609], [8.935, 3.597, 1.772], [11.696, 10.472, 13.021], [13.326, 1.093, 13.561], [3.229, 10.667, 11.426], [0.374, 9.805, 13.508], [14.679, 13.092, 12.02], [2.786, 12.907, 14.389], [12.307, 10.639, 6.027], [4.885, 3.498, 2.799], [6.702, 6.772, 1.535], [11.522, 1.462, 10.515], [7.113, 11.949, 3.877], [5.084, 6.807, 4.723], [1.834, 10.122, 2.485], [0.389, 2.774, 10.95], [0.819, 4.041, 7.225], [8.415, 14.662, 1.34], [12.573, 9.382, 2.222], [7.625, 5.456, 13.085], [13.015, 8.729, 10.381], [8.952, 10.849, 0.508], [10.515, 6.972, 0.37], [5.565, 3.462, 6.936], [14.425, 0.302, 8.175], [10.699, 13.96, 12.976], [11.287, 7.003, 7.272], [2.772, 1.236, 5.333], [13.647, 1.434, 4.692], [12.148, 5.965, 4.067], [3.245, 1.553, 9.14], [8.126, 6.477, 6.902], [12.976, 4.181, 1.132], [3.949, 1.408, 12.9], [5.13, 10.15, 1.172], [1.154, 4.421, 3.602], [6.326, 10.235, 9.128], [4.494, 10.946, 7.864], [9.782, 10.401, 11.697], [6.607, 9.015, 12.69], [9.437, 8.762, 3.901], [9.361, 7.408, 10.489], [11.842, 3.5, 7.075], [0.833, 0.945, 1.977], [3.444, 13.121, 3.512], [6.485, 12.629, 12.691], [3.177, 4.99, 11.465], [6.018, 5.674, 10.108], [0.675, 11.168, 8.511], [8.685, 3.537, 9.525], [9.842, 2.956, 13.81], [3.248, 7.427, 14.384], [10.823, 12.598, 3.39], [8.474, 4.591, 4.037], [14.006, 7.163, 4.788], [5.713, 4.438, 13.954], [10.844, 14.501, 6.888], [11.529, 0.794, 1.97], [6.063, 14.457, 1.153], [8.462, 13.681, 9.798], [13.691, 12.451, 1.08], [1.867, 7.804, 8.863], [12.134, 12.475, 9.611]]}}, "run_times": ["melt and quench on a learned NEP in LAMMPS, and an anneal on PET-MAD-S 1.6, 6 runs (100 atoms): 1,072 to 1,331 s each on 4 vCPUs (AMD EPYC).", "r²SCAN+rVV10 relaxation in VASP, 6 runs (100 atoms): 404 to 2,516 s each on 16 vCPUs (AMD EPYC, Intel Xeon).", "r²SCAN response to a field in VASP, 4 runs (100 atoms): 1,483 to 2,771 s each on 16 vCPUs (AMD EPYC, Intel Xeon).", "r²SCAN+rVV10 force constants in VASP, 4 runs (100 atoms): 458 to 1,338 s each on 16 vCPUs (AMD EPYC, Intel Xeon).", "r²SCAN+rVV10 elastic constants in VASP, 6 runs (100 atoms): 740 to 1,268 s each on 16 vCPUs (AMD EPYC, Intel Xeon).", "HSE06 levels in VASP, 4 runs (100 atoms): 149 to 233 s each on 16 vCPUs (AMD EPYC).", "r²SCAN optical spectrum in VASP, 4 runs (100 atoms): 504 to 876 s each on 16 vCPUs (AMD EPYC, Intel Xeon)."]}